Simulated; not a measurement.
{"formula": "Nb2As", "space_group": "Pmma", "property": "orbital make-up of the electronic states", "method": {"name": "r²SCAN, with Löwdin's projections of the states", "program": "our DFT code", "known_error": "In our tests on 61 crystals, our DFT code and VASP agreed within 0.05 eV on a centre and 1 point on a share nine times in ten, but another choice of orbitals often changes a share by 10 to 60% of itself, and typically moves a centre by 0.1 eV, or by 0.3 for an early metal's d and 0.7 for a metal's p."}, "notes": ["Our DFT code projects the states on free atoms' orbitals, made orthogonal by Löwdin's method, and our own script averages over energy, so counts and shares are approximate.", "A shell's centre is the mean energy of the middle 80% of its filled states, over all its element's atoms, and its marks are the means around their 10% and 90% points. Its count includes its share of the bonds, so a formally empty shell has one too.", "Energies are from the Fermi level, and states are counted down to −17 eV. A shell may have gaps between its marks, so its centre is a mean and needn't be a level. Weight in a distant band can pull a mark far out, and the centre too.", "Densities of states are of both spins, and are converged to about 5%, except beside narrow peaks and in dips. Those at the Fermi level are averaged over about 0.1 eV, so beside a steep edge they take in its tail.", "The rest of the states lies in shells that aren't named, such as most elements' outer s, or in no orbital, as between the atoms. Most metals' empty p shells aren't projected on, so their neighbours' counts and shares take in part of that weight."], "structure": {"cell": {"a": 18.525, "b": 3.519, "c": 14.21}, "sites": [["Nb", "2a", 0, 0, 0], ["Nb", "2d", 0, 0.5, 0.5], ["Nb", "2e", 0.25, 0, 0.1106], ["Nb", "2e", 0.25, 0, 0.6178], ["Nb", "2e", 0.25, 0, 0.8786], ["Nb", "2f", 0.25, 0.5, 0.4417], ["Nb", "4i", 0.0626, 0, 0.6587], ["Nb", "4i", 0.1212, 0, 0.4302], ["Nb", "4j", 0.0013, 0.5, 0.8426], ["Nb", "4j", 0.1502, 0.5, 0.9957], ["Nb", "4j", 0.164, 0.5, 0.2363], ["Nb", "4j", 0.1667, 0.5, 0.7579], ["As", "2e", 0.25, 0, 0.3111], ["As", "4i", 0.1048, 0, 0.1261], ["As", "4i", 0.1045, 0, 0.8643], ["As", "4j", 0.0455, 0.5, 0.3274], ["As", "4j", 0.1436, 0.5, 0.5687]], "relaxed_in": "r²SCAN", "starting_structure": "a calculated one from the Materials Project"}, "values": {"filled_shells": {"Nb 4d": {"electrons_per_atom": 4.3, "centre_eV": -2.69, "lower_mark_eV": -6.4, "upper_mark_eV": -0.7}, "As 4s": {"electrons_per_atom": 1.4, "centre_eV": -12.66, "lower_mark_eV": -13.3, "upper_mark_eV": -10.3}, "As 4p": {"electrons_per_atom": 3.5, "centre_eV": -4.93, "lower_mark_eV": -6.5, "upper_mark_eV": -2.7}}, "states_at_the_fermi_level_per_eV_per_atom": 0.43, "mean_states_per_eV_per_atom_in_ranges_from_the_fermi_level": {"−1.5 to 0 eV": 0.52, "−0.3 to 0 eV": 0.41, "0 to 0.3 eV": 0.5, "0 to 1.5 eV": 0.75}, "shares_at_the_fermi_level_percent": {"Nb 4d": 90, "As 4p": 5, "As 4s": 1, "the rest": 4}, "states_at_the_fermi_level_per_eV_per_atom_of_its_element": {"Nb 4d": 0.58, "As 4s": 0.011, "As 4p": 0.069}}, "ground_state": {"method": "r²SCAN", "program": "our DFT code", "energy_above_hull_meV_per_atom": 5, "magnetic_order": "none"}, "notes_on_the_results": {"notes": ["Within 1.5 eV of the Fermi level the density of states, per eV and atom and averaged over about 0.1 eV, is highest (0.96) at +1.30 eV. Within 1.5 eV of the Fermi level it is lowest (0.41) at −0.10 eV.", "The remaining notes are on the crystal's structure and ground state.", "The crystal lies 5 meV per atom above another structure of this formula, one built by analogy in space group Pnnm."]}, "run_times": {"this_property": ["Our DFT code, r²SCAN single point with density of states (54 atoms, 90 k-points, 380-point k-mesh for the density of states): 9.7 min on 16 vCPUs (AMD EPYC)."]}}